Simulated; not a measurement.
{"formula": "CuAlSe2", "space_group": "I-42d", "property": "a calculation that gave no result", "of": "the paramagnet's gap, local moments and mass enhancement, from its d electrons' repulsion", "method": {"name": "DFT+DMFT, starting from the crystal as relaxed in r²SCAN", "program": "Quantum ESPRESSO 7.5", "settings": {"double_counting": "fixed", "kelvin": 600, "anion_u": true}, "in_general": "Dynamical mean-field theory solves open d shells' density–density repulsion by quantum Monte Carlo, without magnetic order, spin–orbit coupling or correlations between atoms. It starts from DFT, with a fixed U lowering anions' p levels. U is from linear response (±0.5 eV), and J 70% of the atom's. Gaps are mostly within 1 eV of measurement (Fe₂O₃'s is nearly doubled), γ within about threefold. Some Mott insulators stay metallic. Its bands are r²SCAN's, or PBEsol's if that loop fails, lets a d count run away or loses a high spin. In our tests its gaps on r²SCAN's and PBEsol's bands differed by up to about 0.8 eV, either way. On r²SCAN's its γ was lower in 9 of 10 metals, typically by 15%, and so further below measurement in 8. On r²SCAN's bands over a third of the high-spin oxides of Mn, Fe and Co didn't settle, and so got no values. On PBEsol's, the fluoride MnF₂'s gap is 2 to 4 eV too narrow. Quantum ESPRESSO gives the bands and U. TRIQS gives the orbitals and lattice sums, and w2dynamics the Monte Carlo, which TRIQS repeats. Our own scripts run the loop, fit the self-energy, and derive gaps, masses and γ."}, "notes": ["Its times may leave out other runs that it had begun."], "structure": {"cell": {"a": 5.595, "c": 11.049}, "sites": [["Cu", "4a", 0, 0, 0], ["Al", "4b", 0, 0, 0.5], ["Se", "8d", 0.2526, 0.25, 0.125]], "relaxed_in": "r²SCAN", "starting_structure": "a measured one from the Crystallography Open Database"}, "notes_on_the_results": {"notes": ["In PBEsol without spin, the d shell of Cu has under 0.25 states in the nearest 1.5 eV of the filled bands or of the empty ones. That is this method's cut-off, so it finds no open shell to correlate."]}, "run_times": {"this_calculation": ["Quantum ESPRESSO, PBEsol ground state with its orbital projections (8 atoms): 29 s on 16 vCPUs (AMD EPYC)."]}}